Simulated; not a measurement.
{"series": "A molecule breaks one of a surface atom's bonds (the proton's relay: none; the surface: Si₀.₅Ge₀.₅(100)-(2×1), with one F on each dimer atom; the site: 5; the bond: to *SiF (a dimer bond); the atom's end groups: F; the atom's bonds to the solid: 3)", "what_changes": "the etchant", "about": "These values are gathered from the members' own records, and the series may have further members that aren't given here. A pair of members is compared in the methods that have both. The methods disagree on it if two put it in opposite orders, each by more than any stated margin, and it's otherwise too close to tell if one is within that margin. Signs are counted likewise. A percentage is null where the mean size is within the margin. Agreement between methods doesn't show that they're right.", "quantities": [{"quantity": "the adsorption energy, in eV", "methods_and_checks": [{"for": ["F₂"], "about": "Plane-wave PAW DFT on slabs in VASP 6.6.1, with no zero-point terms. A learned potential proposed the structures, r²SCAN+rVV10 converged them, and any other method is a single point on those. Where 17 saddles from the same search were set against experiments, mostly for small molecules on silicon and metals, r²SCAN+rVV10's energy from the gas was off by 0.38 eV on average (70% of their mean size), and too low in 16. Against seven measured activation energies of eliminations from silanes, halodisilanes and germanes in the gas, r²SCAN+rVV10 with zero-point terms was off by 0.18 eV on average (8%), and missed our mark on the changes between like reactions (0.28 eV off, or about 100% of their mean size). On those molecules ωB97M-V (7%) and CCSD(T) (5%) met our marks. The highest step of one atom's removal didn't predict the measured activation energies of eight whole etches of Si and SiO₂, and missed our mark. Three of those, all by halogens or their atoms, had a stage for which no path to a stable product was found, and the other five were off by 0.8 eV on average (about 80%). These checks, and any counts of repeated searches, are from calculations in our DFT code, another code. The quickest 26 of 28 steps that were searched afresh in both codes had the same sort of outcome, though in one a search found only a part of the path. Their r²SCAN+rVV10 barriers and other energies differed by a mean 0.018 eV (under 2%), and by at most 0.05 eV but for two reaction energies (0.13 and 0.28 eV), whose searches probably found different products. The other 2 weren't compared. RPBE has no dispersion term, so can put a state that dispersion binds, as it does a large adsorbed molecule, far too high. The methods' agreement is therefore also counted without it."}, {"for": ["HF"], "about": "Plane-wave PAW DFT on slabs in VASP 6.6.1, with no zero-point terms. A learned potential proposed the structures, r²SCAN+rVV10 converged them, and any other method is a single point on those. Where 17 saddles from the same search were set against experiments, mostly for small molecules on silicon and metals, r²SCAN+rVV10's energy from the gas was off by 0.38 eV on average (70% of their mean size), and too low in 16. Against seven measured activation energies of eliminations from silanes, halodisilanes and germanes in the gas, r²SCAN+rVV10 with zero-point terms was off by 0.18 eV on average (8%), and missed our mark on the changes between like reactions (0.28 eV off, or about 100% of their mean size). On those molecules ωB97M-V (7%) and CCSD(T) (5%) met our marks. The highest step of one atom's removal didn't predict the measured activation energies of eight whole etches of Si and SiO₂, and missed our mark. Three of those, all by halogens or their atoms, had a stage for which no path to a stable product was found, and the other five were off by 0.8 eV on average (about 80%). These checks, and any counts of repeated searches, are from calculations in our DFT code, another code. The quickest 26 of 28 steps that were searched afresh in both codes had the same sort of outcome, though in one a search found only a part of the path. Their r²SCAN+rVV10 barriers and other energies differed by a mean 0.018 eV (under 2%), and by at most 0.05 eV but for two reaction energies (0.13 and 0.28 eV), whose searches probably found different products. The other 2 weren't compared. RPBE has no dispersion term, so can put a state that dispersion binds, as it does a large adsorbed molecule, far too high. The methods' agreement is therefore also counted without it. A value “on a cluster” is a hybrid's on the slab, corrected to the named method on a cluster that is cut from it, and so isn't independent of that hybrid's."}], "members": [{"member": "F₂", "note": "Its own record lists a doubt. A search for the etchant's first reaction there has a record of its own.", "r²SCAN+rVV10": -0.29, "HSE06-D3(BJ)": -0.06, "rev-vdW-DF2": -0.23, "RPBE": 0.13}, {"member": "HF", "note": "Its own record lists a doubt.", "r²SCAN+rVV10": -0.6, "HSE06-D3(BJ)": -0.47, "rev-vdW-DF2": -0.51, "RPBE": -0.12, "ωB97M-V on a cluster": -0.49}], "agreement": {"margin": 0.03, "all methods but RPBE and ωB97M-V on a cluster": {"on_each_member's_sign": {"agree": 2, "disagree": 0}, "on_each_pair's_order": {"agree": 1, "disagree": 0}}, "all methods": {"on_each_member's_sign": {"agree": 1, "disagree": 1}, "on_each_pair's_order": {"agree": 1, "disagree": 0}}, "HSE06-D3(BJ) against r²SCAN+rVV10": {"on_each_member's_sign": {"agree": 2, "disagree": 0}, "on_each_pair's_order": {"agree": 1, "disagree": 0}, "mean_difference": 0.18, "mean_absolute_difference_as_percent_of_the_mean_size": 40.4, "mean_absolute_difference_in_changes_between_members_as_percent_of_their_mean_size": 32.3}, "rev-vdW-DF2 against r²SCAN+rVV10": {"on_each_member's_sign": {"agree": 2, "disagree": 0}, "on_each_pair's_order": {"agree": 1, "disagree": 0}, "mean_difference": 0.075, "mean_absolute_difference_as_percent_of_the_mean_size": 16.9, "mean_absolute_difference_in_changes_between_members_as_percent_of_their_mean_size": 9.7}, "RPBE against r²SCAN+rVV10": {"on_each_member's_sign": {"agree": 1, "disagree": 1}, "on_each_pair's_order": {"agree": 1, "disagree": 0}, "mean_difference": 0.45, "mean_absolute_difference_as_percent_of_the_mean_size": 101.1, "mean_absolute_difference_in_changes_between_members_as_percent_of_their_mean_size": 19.4}}}, {"quantity": "the reaction energy, in eV", "methods_and_checks": [{"for": ["F₂"], "about": "Plane-wave PAW DFT on slabs in VASP 6.6.1, with no zero-point terms. A learned potential proposed the structures, r²SCAN+rVV10 converged them, and any other method is a single point on those. Where 17 saddles from the same search were set against experiments, mostly for small molecules on silicon and metals, r²SCAN+rVV10's energy from the gas was off by 0.38 eV on average (70% of their mean size), and too low in 16. Against seven measured activation energies of eliminations from silanes, halodisilanes and germanes in the gas, r²SCAN+rVV10 with zero-point terms was off by 0.18 eV on average (8%), and missed our mark on the changes between like reactions (0.28 eV off, or about 100% of their mean size). On those molecules ωB97M-V (7%) and CCSD(T) (5%) met our marks. The highest step of one atom's removal didn't predict the measured activation energies of eight whole etches of Si and SiO₂, and missed our mark. Three of those, all by halogens or their atoms, had a stage for which no path to a stable product was found, and the other five were off by 0.8 eV on average (about 80%). These checks, and any counts of repeated searches, are from calculations in our DFT code, another code. The quickest 26 of 28 steps that were searched afresh in both codes had the same sort of outcome, though in one a search found only a part of the path. Their r²SCAN+rVV10 barriers and other energies differed by a mean 0.018 eV (under 2%), and by at most 0.05 eV but for two reaction energies (0.13 and 0.28 eV), whose searches probably found different products. The other 2 weren't compared. RPBE has no dispersion term, so can put a state that dispersion binds, as it does a large adsorbed molecule, far too high. The methods' agreement is therefore also counted without it."}, {"for": ["HF"], "about": "Plane-wave PAW DFT on slabs in VASP 6.6.1, with no zero-point terms. A learned potential proposed the structures, r²SCAN+rVV10 converged them, and any other method is a single point on those. Where 17 saddles from the same search were set against experiments, mostly for small molecules on silicon and metals, r²SCAN+rVV10's energy from the gas was off by 0.38 eV on average (70% of their mean size), and too low in 16. Against seven measured activation energies of eliminations from silanes, halodisilanes and germanes in the gas, r²SCAN+rVV10 with zero-point terms was off by 0.18 eV on average (8%), and missed our mark on the changes between like reactions (0.28 eV off, or about 100% of their mean size). On those molecules ωB97M-V (7%) and CCSD(T) (5%) met our marks. The highest step of one atom's removal didn't predict the measured activation energies of eight whole etches of Si and SiO₂, and missed our mark. Three of those, all by halogens or their atoms, had a stage for which no path to a stable product was found, and the other five were off by 0.8 eV on average (about 80%). These checks, and any counts of repeated searches, are from calculations in our DFT code, another code. The quickest 26 of 28 steps that were searched afresh in both codes had the same sort of outcome, though in one a search found only a part of the path. Their r²SCAN+rVV10 barriers and other energies differed by a mean 0.018 eV (under 2%), and by at most 0.05 eV but for two reaction energies (0.13 and 0.28 eV), whose searches probably found different products. The other 2 weren't compared. RPBE has no dispersion term, so can put a state that dispersion binds, as it does a large adsorbed molecule, far too high. The methods' agreement is therefore also counted without it. A value “on a cluster” is a hybrid's on the slab, corrected to the named method on a cluster that is cut from it, and so isn't independent of that hybrid's."}], "members": [{"member": "F₂", "note": "Its own record lists a doubt. A search for the etchant's first reaction there has a record of its own.", "r²SCAN+rVV10": -7.74, "HSE06-D3(BJ)": -7.45, "rev-vdW-DF2": -7.26, "RPBE": -6.58}, {"member": "HF", "note": "Its own record lists a doubt.", "r²SCAN+rVV10": -0.89, "HSE06-D3(BJ)": -0.63, "rev-vdW-DF2": -0.72, "RPBE": -0.22, "ωB97M-V on a cluster": -0.82}], "agreement": {"margin": 0.03, "all methods but RPBE and ωB97M-V on a cluster": {"on_each_member's_sign": {"agree": 2, "disagree": 0}, "on_each_pair's_order": {"agree": 1, "disagree": 0}}, "all methods": {"on_each_member's_sign": {"agree": 2, "disagree": 0}, "on_each_pair's_order": {"agree": 1, "disagree": 0}}, "HSE06-D3(BJ) against r²SCAN+rVV10": {"on_each_member's_sign": {"agree": 2, "disagree": 0}, "on_each_pair's_order": {"agree": 1, "disagree": 0}, "mean_difference": 0.275, "mean_absolute_difference_as_percent_of_the_mean_size": 6.4, "mean_absolute_difference_in_changes_between_members_as_percent_of_their_mean_size": 0.4}, "rev-vdW-DF2 against r²SCAN+rVV10": {"on_each_member's_sign": {"agree": 2, "disagree": 0}, "on_each_pair's_order": {"agree": 1, "disagree": 0}, "mean_difference": 0.325, "mean_absolute_difference_as_percent_of_the_mean_size": 7.5, "mean_absolute_difference_in_changes_between_members_as_percent_of_their_mean_size": 4.5}, "RPBE against r²SCAN+rVV10": {"on_each_member's_sign": {"agree": 2, "disagree": 0}, "on_each_pair's_order": {"agree": 1, "disagree": 0}, "mean_difference": 0.915, "mean_absolute_difference_as_percent_of_the_mean_size": 21.2, "mean_absolute_difference_in_changes_between_members_as_percent_of_their_mean_size": 7.2}}}]}